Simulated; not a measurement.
{"formula": "MnCu3", "space_group": "Pmmn", "property": "electric field gradients and quadrupole couplings", "method": {"name": "r²SCAN", "program": "dft", "known_error": "In our tests on 74 crystals, none a known magnet or with a U, 83 quadrupole couplings lay typically 10% from the measured ones, but small ones can be far off, and in four salts with nearly degenerate d orbitals Fe's Mössbauer splittings were mostly 1.6 to 3 times too large."}, "notes": ["The gradients are for atoms at rest. Vzz is the tensor's principal value of largest size. A coupling is the size of eQVzz/h, for the isotope's tabulated quadrupole moment Q (Stone, IAEA, INDC(NDS)-0833, 2021). A site's number counts its element's sites in the structure's order.", "The gradients are those of the magnetic state, whose order, uneven filling of the orbitals or slight distortion can give a site a gradient or an asymmetry that the structure's symmetry forbids. Where it makes a site's atoms differ, the largest is given. An NQR line leaves out the hyperfine field of that order, which would split it.", "The remaining notes are on the crystal's structure and ground state.", "r²SCAN can give a metal moments that are too large, or that the real one lacks, and can choose the wrong order."], "caution": "Some of these results are doubtful; see the notes after them.", "values": {"sites": {"Mn": {"Vzz_1e21_V_per_m2": -0.38, "asymmetry": 0.55, "isotope": "55Mn", "quadrupole_coupling_size_MHz": 3.07, "highest_NQR_line_MHz": 0.874}, "Cu1": {"Vzz_1e21_V_per_m2": 1.32, "asymmetry": 0.68, "Vzz_axis": "along b (towards a neighbouring Mn)", "isotope": "63Cu", "quadrupole_coupling_size_MHz": 7.04, "highest_NQR_line_MHz": 3.78}, "Cu2": {"Vzz_1e21_V_per_m2": 0.61, "asymmetry": 0.01, "Vzz_axis": "along b (towards a neighbouring Cu)", "isotope": "63Cu", "quadrupole_coupling_size_MHz": 3.26, "highest_NQR_line_MHz": 1.63}}}, "structure": {"origin_choice": 2, "cell": {"a": 4.243, "b": 5.128, "c": 4.502}, "sites": [["Mn", "2a", 0.25, 0.25, 0.1546], ["Cu", "2b", 0.25, 0.75, 0.1704], ["Cu", "4e", 0.25, 0.5017, 0.6588]], "relaxed_in": "r²SCAN", "starting_structure": "a calculated one from the Alexandria database"}, "ground_state": {"method": "r²SCAN", "program": "dft", "energy_above_hull_meV_per_atom": 16, "magnetic_order": "ferromagnetic"}, "notes_on_the_results": {"notes": ["By Löwdin's projections, Cu1's d orbitals hold 9.76 electrons, and dxy + dx²−y² − (dxz + dyz)/2 − dz² is +0.01, with z along the axis of Vzz; Cu2's d orbitals hold 9.76 electrons, and dxy + dx²−y² − (dxz + dyz)/2 − dz² is 0.00, with z along the axis of Vzz. These counts move charge from anions to cations, so they compare only between sites with like neighbours, and to about 0.03 electron. A positive imbalance makes Vzz more positive, but uneven p orbitals, which aren't counted, often outweigh it.", "At Mn, a coarser mesh of k-points may change the gradient by up to a quarter, or by 0.04 × 10²¹ V/m² where it is small."]}, "run_times": {"this_property": ["r²SCAN single point with electric field gradients, 2 runs (8 atoms, spin-polarised): 53 s (1,936 k-points) and 1.8 min (4,004 k-points) on 16 vCPUs (AMD EPYC).", "r²SCAN single point (8 atoms, 864 k-points, spin-polarised): 41 s on 16 vCPUs (AMD EPYC).", "Together these used 54 vCPU-minutes."]}}